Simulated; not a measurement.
{"property": "adsorption energy", "adsorbate": "SiHCl3", "adsorbate_name": "trichlorosilane", "adsorbate_formula": "HCl3Si", "surface": "Ru(0001), with a quarter layer of O in hcp hollows (2×2)", "series": ["Adsorption of the chlorosilanes on Ru(0001), with a quarter layer of O in hcp hollows (2×2), changing the number of Cl", "Adsorption of SiHCl3 on metals with adsorbed O, changing the metal, with its usual cover of O", "Adsorption of SiHCl3 on the metals, nitrides and oxides that meet in selective deposition, changing the surface", "Adsorption of SiHCl3 on Ru(0001), changing how the surface is ended"], "definition": "The energy of the slab with one adsorbate, less those of the relaxed clean slab and the free adsorbate, so that a negative one means binding. It has no zero-point, thermal or spin–orbit term.", "method": "Plane-wave PAW DFT, with a dipole correction and Gaussian smearing of 0.2 eV, extrapolated to none. r²SCAN+rVV10 relaxed the slabs at a cutoff of 570 eV with a shifted 2×2 mesh, and their energies are single points with a shifted 3×3 mesh. rev-vdW-DF2 and vdW-DF2 each relaxed the lowest structure and its references again, with no search of its own (so a looser form may be lower in it) and with the slab scaled to its own lattice, at 510 eV (570 for vdW-DF2). The free adsorbate is in a box, at Γ with 0.01 eV of smearing. The DFT code's cutoffs are the middle of a smooth edge, and its single points have its search for lower electronic states. The slab's runs have no spin.", "slab": "The slab was cut from the bulk crystal, with 4 atomic layers. The lowest 2 are held at the bulk's places. Its cell has 64 Ru and 4 O, and one adsorbate on one side, which is 0.99 per nm².", "search": "The learned potential PET-MAD with D3 and another learned potential proposed poses from 208 starts and 48 further moves. DFT took a few steps in 15 trials, and went on to relax 4. The search was for the whole molecule, and didn't look for its reactions, whose products may lie much lower. Starts were put in contact, so a barrier may lie between the gas and a structure here.", "known_errors": "This sort of face wasn't checked against measurements. On others r²SCAN+rVV10 mostly bound small adsorbates too strongly, with mean errors of 23% for atoms, radicals and CO on bare metals, 31% for other molecules there and 41% on bare conducting compounds. Against the RPA on its own structures, on Cu, Ru, Mo and TiN, r²SCAN+rVV10 bound molecules more strongly by 0.42 eV on average (44%, in 38 cases), and atoms and radicals by 0.45 eV (12%, in 17). rev-vdW-DF2 did so by 21% and 13%. In 70 random cases, two searches that were at least as thorough as this one differed by over 0.05 eV in five (by up to 1.2 eV, or about 50%), and in a sixth only one of them found a minimum with the molecule whole. So a lower structure is missed in a few per cent or more. In 25 cases, 1.3 to 2 times the area moved the energy by 0.02 eV on average (1%), and 0.19 at most. On ten metallic faces two more held layers moved CO's and O's energies by 0.06 eV on average (2%), and by 0.13 at most.", "adsorption_energy_eV": {"r²SCAN+rVV10": -1.5, "rev-vdW-DF2": null, "vdW-DF2": -0.67}, "why_null": {"rev-vdW-DF2": "It didn't keep this form in that functional. It is split into SiH (bonded to the surface's O and Ru) and 3 × Cl (bonded to the surface's Ru). Within the adsorbate 3 Si–Cl bonds opened. Within the slab 1 Ru–O bond opened."}, "agreement": "The 2 functionals agree on the sign. They span 0.83 eV, or 55% of r²SCAN+rVV10's value.", "lower_product_from_another_start": {"about": "So in r²SCAN+rVV10 the whole adsorbate is at best metastable. The barrier to this wasn't calculated and may be high, and other products may lie lower.", "binding": "It is split into Cl2Si (bonded to the surface's O and Ru), H (bonded to the surface's Ru) and Cl (bonded to the surface's Ru). Within the adsorbate 1 Si–H and 1 Si–Cl bonds opened. Within the slab 2 Ru–O bonds opened.", "energy_from_the_same_zero_eV": {"r²SCAN+rVV10": -2.98, "rev-vdW-DF2": -2.68, "vdW-DF2": -1.44}}, "log10_of_the_desorption_rate_per_s": {"about": "Only an estimate, which takes the binding energy for the barrier. Its prefactor of 1e16 per second is assumed, and could be off by two or three powers of ten. Each 0.1 eV of error in the energy is about another, and r²SCAN+rVV10 mostly binds too strongly, so the true rate is probably higher, and may lie outside the range. A reaction may come first.", "150 °C": {"r²SCAN+rVV10": -2, "range_over_the_functionals": [-2, 8]}, "300 °C": {"r²SCAN+rVV10": 3, "range_over_the_functionals": [3, 10]}}, "in_r²SCAN+rVV10": {"geometry": {"about": "A bond here is a distance within 0.4 Å of the sum of two covalent radii, or 0.3 Å with H.", "binding": "Its Si is bonded to 1 O of the surface; 2 of its Cl are each bonded to 1 Ru of the surface.", "bonds_to_the_surface": {"adsorbate Si (which had bonds to 3 Cl and 1 H) to surface O (which had bonds to 3 Ru)": {"ang": [1.67], "bond_index_ICOBI": [0.74]}, "adsorbate Cl (which had bonds to 1 Si) to surface Ru": {"ang": [2.49, 2.49], "bond_index_ICOBI": [0.3, 0.3]}}, "height_of_its_lowest_Cl_over_the_outermost_O_ang": 1.23, "its_most_changed_bonds_free_and_adsorbed_ang": {"Si–Cl": [[2.03, 2.378], [2.03, 2.377], [2.03, 2.092]], "Si–H": [[1.466, 1.464]]}, "largest_move_in_the_slab_but_for_H_ang": {"O": 0.3}, "shortest_distance_to_its_periodic_images_ang": 6.07}, "parts_of_the_energy_eV": {"straining_the_slab": 0.72, "straining_the_adsorbate": 3.12, "between_its_periodic_images_without_the_slab": -0.01, "joining_the_two_in_those_shapes": -5.33}, "rVV10's_term_within_the_whole_eV": -0.65, "bader_charges_e": {"net_on_the_adsorbate's_atoms": 0.25, "at_its_closest_bonds_before_and_after": {"adsorbate Si (which had bonds to 3 Cl and 1 H)": [2.97, 2.91], "surface O (which had bonds to 3 Ru)": [-0.93, -1.39], "adsorbate Cl (which had bonds to 1 Si)": [-0.77, -0.63], "surface Ru": [-0.01, 0.11]}}, "dipole_of_the_free_adsorbate_debye": 0.76, "work_function_clean_and_covered_eV": [5.29, 5.22], "d_band_centre_of_the_clean_site_from_the_fermi_level_eV": {"Ru": -1.64}, "vibrations": {"about": "Harmonic and unscaled. The slab is fixed but for atoms bonded to the adsorbate (unless 6.5 or more times as heavy as their partner), so some modes are partly the slab's. The zero-point change is with all of it fixed. The adsorbed list has only modes with over 12% of their kinetic energy on the adsorbate, so it may lack the Si–O stretching against the surface, in which mostly the slab's lighter atom moves. Modes against the surface are rough, and those under 100 cm⁻¹ aren't listed.", "free_per_cm": [2303, 805, 803, 595, 593, 489, 250, 173, 173], "adsorbed_per_cm": [2303, 816, 763, 763, 482, 337, 269, 251, 217, 212, 206, 192, 177, 172, 146], "change_of_zero_point_energy_on_adsorption_eV": 0.01}, "structure": {"about": "In Å, from the slab's nearest atom, with z along the outward normal.", "cell_ang": [[10.788, 0.0, 0.0], [-5.394, 9.343, 0.0], [0.0, 0.0, 28.0]], "adsorbate": ["Si 0.93 -0.53 1.28", "H 0.33 -0.19 2.57", "Cl 2.71 -1.56 1.64", "Cl 2.19 1.46 1.00", "Cl -0.17 -2.63 1.00"], "nearest_atoms_of_the_slab": ["O 0.00 0.00 0.00", "Ru -0.11 -3.01 -1.46", "Ru 2.55 1.60 -1.46", "Ru 1.30 -0.75 -1.53", "Ru -1.51 -0.73 -1.43", "Ru -0.12 1.68 -1.43", "Ru 3.87 -0.76 -1.42", "Ru 2.59 -2.97 -1.42", "O -2.81 -4.61 -0.30", "Ru -2.82 -2.96 -1.41", "Ru 1.15 3.92 -1.41", "O 2.61 -4.62 -0.30", "O 5.30 0.05 -0.30", "Ru -1.38 -5.44 -1.40"]}}, "as_the_other_functionals_relaxed_it": {"vdW-DF2": {"lattice_longer_by_percent": 3.6, "bond_from_its_Si_to_O_ang": 1.66}}, "orbital_levels_from_the_vacuum_eV": {"about": "An empty level within 1.2 eV of the vacuum is left out.", "r²SCAN+rVV10": {"free_adsorbate": {"highest_filled": -8.33}}}, "runs_below": "They are those on the slab with its adsorbate, and any that ran out of memory. The references' had like inputs, and are left out with their warnings. The first steps were stopped after six on purpose, which the DFT code can call a failure.", "run_times": ["relaxations with a learned potential, and not DFT (73 atoms): 11 s on one shared H100.", "search for poses with the learned potential PET-MAD-S 1.6.0 and D3 (73 atoms): 791 s on 16 vCPUs (AMD EPYC).", "r²SCAN+rVV10 first steps from several poses in the DFT code, 5 runs (73 atoms): 159 to 1,116 s each on 8 vCPUs (AMD EPYC, Intel Xeon).", "r²SCAN+rVV10 relaxation, 4 runs (73 atoms): 84 to 884 s each on 8 vCPUs (AMD EPYC, Intel Xeon).", "r²SCAN+rVV10 forces at displaced structures, for vibrations, in the DFT code, 2 runs (73 atoms): 2,737 to 3,334 s each on 8 vCPUs (AMD EPYC).", "r²SCAN+rVV10 single point, 4 runs (73 atoms): 275 to 865 s each on 8 vCPUs (AMD EPYC, Intel Xeon).", "rev-vdW-DF2 relaxation, 2 runs (73 atoms): 101 to 471 s each on 8 vCPUs (AMD EPYC, Intel Xeon).", "rev-vdW-DF2 single point, 2 runs (73 atoms): 99 to 294 s each on 8 vCPUs (AMD EPYC, Intel Xeon).", "vdW-DF2 relaxation, 2 runs (73 atoms): 269 to 357 s each on 8 vCPUs (Intel Xeon).", "vdW-DF2 single point, 2 runs (73 atoms): 89 to 92 s each on 8 vCPUs (AMD EPYC)."]}